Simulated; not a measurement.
{"formula": "LiPdIO6", "space_group": "P-31c", "property": "Bader charges", "method": {"name": "r²SCAN, with Bader's analysis of the density", "program": "our DFT code", "known_error": "In our tests on over 100 crystals, our DFT code's and VASP's mean charges of an element differed by 0.01 e in the median, and by about 0.3 e at most, in perchlorates, where our DFT code's match a calculation with all the electrons."}, "notes": ["A Bader charge is not an oxidation state: in a salt it's usually smaller, and in an alloy it also counts how the atoms share the space.", "Our own script averages the atoms' charges, and gives any maximum of the density on a bond between two like atoms of a non-metal or metalloid to those atoms.", "The values leave out spin–orbit coupling.", "The remaining notes are on the crystal's structure and ground state.", "In our tests on compounds of Rh, Ir, Pd, Pt or Au with oxygen or a halogen, the gap in r²SCAN was typically 30 to 50% narrower than HSE06's, which may itself be too wide."], "structure": {"cell": {"a": 5.088, "c": 9.332}, "sites": [["Li", "2b", 0, 0, 0], ["Pd", "2c", "1/3", "2/3", 0.25], ["I", "2d", "2/3", "1/3", 0.25], ["O", "12i", 0.0146, 0.3667, 0.6368]], "relaxed_in": "r²SCAN", "starting_structure": "a calculated one from the Alexandria database"}, "values": {"mean_charges_e": {"Li": 0.93, "Pd": 1.53, "I": 3.54, "O": -1.0}, "mean_basin_volumes_Å3": {"Li": 3.6, "Pd": 10.9, "I": 8.7, "O": 13.6}}, "ground_state": {"method": "r²SCAN", "program": "our DFT code", "energy_above_hull_meV_per_atom": 13, "magnetic_order": "none"}, "run_times": {"this_property": ["Our DFT code, r²SCAN single point with Bader charges (18 atoms, 256 k-points): 35 s on 4 vCPUs (Intel Xeon)."]}}